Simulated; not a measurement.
{"formula": "Ca2CdSb2", "space_group": "Pnma", "property": "electric field gradients and quadrupole couplings", "method": {"name": "r²SCAN+rVV10", "program": "dft", "known_error": "In our tests on 74 crystals, 83 quadrupole couplings of various elements lay typically 10% from the measured ones, and within 25% four times in five, though small ones can be far off."}, "notes": ["The gradients are for atoms at rest. Vzz is the tensor's principal value of largest size. A coupling is the size of eQVzz/h, for the isotope's tabulated quadrupole moment Q (Stone, IAEA, INDC(NDS)-0833, 2021). A site's number counts its element's sites in the structure's order.", "Spin–orbit coupling is left out, which can move the gradients at and beside Sb. In our tests it moved some heavy elements' by next to nothing, and Bi's in Bi₂Se₃ by over half.", "The remaining notes are on the crystal's structure and ground state.", "Without spin–orbit coupling, a narrow gap in r²SCAN+rVV10 of a compound of Sb, Te, Hg or Tl can be too wide as well as too narrow.", "With spin–orbit coupling a gap in r²SCAN+rVV10 is usually too narrow, so it needn't be nearer the real one than the gap without."], "caution": "The crystal's structure or ground state is in some doubt; see the notes after the results.", "values": {"sites": {"Ca1": {"Vzz_1e21_V_per_m2": 1.24, "asymmetry": 0.21, "isotope": "43Ca", "quadrupole_coupling_size_MHz": 1.22, "highest_NQR_line_MHz": 0.26}, "Ca2": {"Vzz_1e21_V_per_m2": 1.99, "asymmetry": 0.01, "isotope": "43Ca", "quadrupole_coupling_size_MHz": 1.97, "highest_NQR_line_MHz": 0.422}, "Cd": {"Vzz_1e21_V_per_m2": 5.57, "asymmetry": 0.42}, "Sb1": {"Vzz_1e21_V_per_m2": -16.6, "asymmetry": 0.05, "Vzz_axis": "at 83° to its shortest bond (to Cd)", "isotope": "121Sb", "quadrupole_coupling_size_MHz": 218, "highest_NQR_line_MHz": 65.3}, "Sb2": {"Vzz_1e21_V_per_m2": 15.2, "asymmetry": 0.58, "Vzz_axis": "at 43° to its shortest bond (to Cd)", "isotope": "121Sb", "quadrupole_coupling_size_MHz": 199, "highest_NQR_line_MHz": 56.5}}}, "structure": {"cell": {"a": 7.263, "b": 4.609, "c": 17.493}, "sites": [["Ca", "4c", 0.0365, 0.25, 0.2273], ["Ca", "4c", 0.2242, 0.25, 0.4466], ["Cd", "4c", 0.1359, 0.25, 0.6513], ["Sb", "4c", 0.2455, 0.25, 0.071], ["Sb", "4c", 0.2436, 0.25, 0.8166]], "relaxed_in": "r²SCAN+rVV10", "starting_structure": "a measured one from the Crystallography Open Database"}, "ground_state": {"method": "r²SCAN+rVV10", "program": "dft", "energy_above_hull_meV_per_atom": 0, "magnetic_order": "none"}, "notes_on_the_results": {"notes": ["By Löwdin's projections, Sb1's p orbital along the axis of Vzz holds 1.53 electrons, and the two across it 1.42 each on average; Sb2's p orbital along the axis of Vzz holds 1.39 electrons, and the two across it 1.46 each on average. These counts move charge from anions to cations, so they compare only between sites with like neighbours, and to about 0.03 electron. In our tests an imbalance of under 0.2 electron followed the gradient poorly.", "The remaining notes are on the crystal's structure and ground state.", "The ground state's band edges weren't searched for again with spin–orbit coupling, so its gap with that may be too wide."]}, "run_times": {"this_property": ["r²SCAN+rVV10 single point with electric field gradients (20 atoms, 80 k-points): 17 s on 16 vCPUs (AMD EPYC).", "r²SCAN+rVV10 single point (20 atoms, 80 k-points): 27 s on 16 vCPUs (AMD EPYC).", "Together these used 12 vCPU-minutes."]}}